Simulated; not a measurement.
{"formula": "CsBrF2", "space_group": "R-3m", "property": "elastic stiffness", "method": {"name": "r²SCAN, from the stresses under strains of about 1% with the atoms relaxed, at 0 K", "program": "dft", "known_error": "In our tests of r²SCAN on semiconductors and insulators without moments, the bulk modulus was typically 6% from the measured one (167 crystals), and the shear modulus 4%, mostly too high (57)."}, "notes": ["The constants are the independent ones, in Voigt's notation, with x along a and y in the plane of a and b.", "The remaining notes are on the crystal's structure and ground state.", "The gap of a halide in r²SCAN is typically 25 to 35% too narrow, by our tests."], "caution": "The crystal's structure or ground state is in some doubt; see the notes after the results.", "values": {"bulk_modulus_GPa": null, "shear_modulus_GPa": null, "young_modulus_GPa": null, "poisson_ratio": null, "elastically_stable": null, "elastic_constants_GPa": {"C11": 21.0, "C12": 12.4, "C13": 10.7, "C33": 12.0, "C44": -0.1, "C14": 0.0}, "density_g_per_cm3": 3.36}, "structure": {"cell": {"a": 4.982, "c": 17.301}, "sites": [["Cs", "3a", 0, 0, 0], ["Br", "3b", 0, 0, 0.5], ["F", "6c", 0, 0, 0.3859]], "relaxed_in": "r²SCAN", "starting_structure": "a calculated one from the Open Quantum Materials Database"}, "ground_state": {"method": "r²SCAN", "program": "dft", "energy_above_hull_meV_per_atom": 10, "magnetic_order": "none"}, "notes_on_the_results": {"notes": ["No moduli are given, since the strain ε₄ costs too little to tell whether the crystal is mechanically stable.", "The remaining notes are on the crystal's structure and ground state.", "The crystal lies 10 meV per atom above another structure of this formula, one from our own calculations in space group R-3m too but with its atoms arranged differently."]}, "run_times": {"this_property": ["r²SCAN relaxation in a fixed cell for the elastic constants, 5 runs (4 atoms, 196 k-points): from 11 s (2 steps) to 21 s (3 steps) on 4 vCPUs (Intel Xeon), summing to 86 s."]}}